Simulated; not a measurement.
{"formula": "PbTe", "space_group": "Fm-3m", "property": "the elastic constants, and the bulk, shear and Young's moduli, in a hybrid", "method": {"name": "small strains in a hybrid, starting from the crystal as relaxed in r²SCANh", "program": "dft", "run_in": "r²SCANh", "as_run": ["The DFT code strained the relaxed crystal in r²SCANh. Its stresses are corrected for a coarse k-mesh by runs of r²SCAN."], "in_general": "The crystal is strained slightly along each independent direction, in the hybrid that relaxed it and its own magnetic order. Each cell's atoms are relaxed on a coarse k-mesh, and r²SCAN's change of stress on a fine one corrects for that, except in a magnetic or correlated insulator, or where a strain nearly closes r²SCAN's gap. The moduli are Hill's means at 0 K. The DFT code relaxes the crystal and each strained cell's atoms, and gives the stresses. Our own scripts combine them and fit the constants."}, "notes": ["The DFT code strained the relaxed crystal in r²SCANh. Its stresses are corrected for a coarse k-mesh by runs of r²SCAN."], "caution": "Some of these results are doubtful; see the notes after them.", "structure": {"cell": {"a": 6.523}, "sites": [["Pb", "4a", 0, 0, 0], ["Te", "4b", 0.5, 0.5, 0.5]], "relaxed_in": "r²SCANh", "starting_structure": "a measured one from the Crystallography Open Database"}, "values": {"bulk_modulus_in_GPa": 43, "shear_modulus_in_GPa": 27, "Young's_modulus_in_GPa": 67}, "notes_on_the_results": {"notes": ["Elastic constants in GPa (atoms relaxed under strains of about 1%): C₁₁ = 117, C₁₂ = 6.1, C₄₄ = 15.9.", "A polycrystal, by Hill's mean: bulk modulus 43.1 GPa, shear modulus 27.0 GPa, Young's modulus 66.9 GPa, Poisson's ratio 0.24. The crystal is so anisotropic that the mean is only a rough guide, since Reuss's and Voigt's bounds put the shear modulus between 22.2 and 31.7 GPa.", "Held at the hybrid's lattice and not its own, and with its atoms relaxed, r²SCAN gives a bulk modulus of 43.2 GPa and a shear modulus of 26.7 GPa."]}, "run_times": {"this_calculation": ["r²SCAN relaxation in a fixed cell for the elastic constants, 3 runs (2 atoms, 7×7×7 k-mesh, 1 step): 2 to 3 s each on 4 vCPUs (AMD EPYC), summing to 8 s.", "r²SCANh relaxation in a fixed cell for the elastic constants, 2 runs (2 atoms, 4×4×4 k-mesh, 1 step): 6 to 23 s each on 16 vCPUs (AMD EPYC).", "r²SCAN single point for the elastic constants, 4 runs (2 atoms): from 1 s (4×4×4 k-mesh) to 2 s (7×7×7 k-mesh) on 4 vCPUs (AMD EPYC), summing to 6 s.", "Together these used 8.7 vCPU-minutes."]}}